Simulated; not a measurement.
{"formula": "RbHg3Cl7", "space_group": "C2/m", "property": "effective masses", "method": {"name": "r²SCAN+rVV10 without spin–orbit coupling or phonons, as the bare bands' conductivity masses, averaged over each edge's carriers at 300 K", "program": "The DFT code and BoltzTraP2 26.3.1", "known_error": "In our tests against HSE06 with spin–orbit coupling, r²SCAN's mean masses were 8% off for the electrons of 12 semiconductors and 13% off for the holes of nine, which were mostly too light."}, "notes": ["By the lengths of its bonds it only just counts as layered, so the mass within its layers needn't be that of separate sheets.", "A carrier's mass is the harmonic mean over directions.", "The distance to the next band is the least at one k-point, among the states within 0.1 eV of the edge.", "Spin–orbit coupling on its heavy atoms can change the masses markedly.", "Coordinates of k are in the reciprocal axes of the conventional cell.", "The remaining notes are on the crystal's structure and ground state.", "The gap of a halide in r²SCAN+rVV10 is typically 25 to 35% too narrow, by our tests."], "structure": {"cell": {"a": 8.682, "b": 10.779, "c": 6.401, "beta": 96.56}, "sites": [["Rb", "2a", 0, 0, 0], ["Hg", "2b", 0, 0.5, 0], ["Hg", "4h", 0, 0.2619, 0.5], ["Cl", "2c", 0, 0, 0.5], ["Cl", "4i", 0.3475, 0, 0.2788], ["Cl", "8j", 0.1612, 0.282, 0.2255]], "relaxed_in": "r²SCAN+rVV10", "starting_structure": "a calculated one from the Alexandria database"}, "values": {"electron_mass_mₑ": 0.5, "electron_masses_by_direction_mₑ": {"at 13° from [10−1]": 0.3, "along b": 0.67, "at 4° from [101]": 0.87}, "electron_mass_within_layers_mₑ": 0.45, "electron_density_of_states_mass_mₑ": 0.55, "effective_density_of_conduction_states_at_300_K_per_cm3": 1e+19, "conduction_bottom_at": "Γ", "distance_to_the_next_conduction_band_eV": 1.2, "hole_mass_mₑ": 1.8, "hole_masses_by_direction_mₑ": {"along b": 0.97, "at 13° from [10−1]": 2.3, "at 4° from [101]": 4.5}, "hole_mass_within_layers_mₑ": 3.0, "hole_density_of_states_mass_mₑ": 5.2, "effective_density_of_valence_states_at_300_K_per_cm3": 3e+20, "valence_top_at": "zone-boundary point k = (0.5, 0.5, 0)", "distance_to_the_next_valence_band_eV": 0.08}, "ground_state": {"method": "r²SCAN+rVV10", "program": "dft", "energy_above_hull_meV_per_atom": 23, "magnetic_order": "none"}, "run_times": {"this_property": ["r²SCAN+rVV10 single point with band energies, 6 runs (11 atoms, 36 k-points): from 6 s (bands at 60 k-points) to 14 s (bands at 320 k-points) on 16 vCPUs (AMD EPYC), summing to 59 s.", "r²SCAN+rVV10 single point with band energies (11 atoms, 36 k-points, bands at 1 k-point): 7 s on 4 vCPUs (AMD EPYC).", "BoltzTraP2, band interpolation and Boltzmann transport (11 atoms, 5 bands, 676 irreducible k-points): 39 s on 4 vCPUs (AMD EPYC).", "Together these used 19 vCPU-minutes."]}}